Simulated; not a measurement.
{"reaction": "IrCl(PF3)2 + NH3 → Ir(NH2)(PF3)2 + HCl", "what": "Exchange of Cl in chlorobis(trifluorophosphine)iridium with NH3, in the gas", "ligands": {"PF3": "trifluorophosphine", "NH2": "amido"}, "about": "Each species is calculated as one uncharged molecule in vacuum, in its lowest form found, whatever its form in a real solid, liquid or vapour. Molecules are chosen to fill series, and some have never been made.", "series": ["Exchange of Cl in IrCl(PF3)2 with a co-reactant, in the gas"], "method": {"program": "The DFT code, in Gaussian basis sets, with all electrons and scalar relativity (X2C).", "structures": "Shapes, conformers and spins were searched with the learned potential OrbMol-v2. The lowest few of each spin were then relaxed in PBE0-D3(BJ), which also gave the harmonic vibrations. That used x2c-TZVPPall on C and H, and the energies' basis on other atoms.", "energies": "Single points on those structures, each with a search for lower electronic states, in x2c-TZVPPall (quadruple zeta from K on) with added diffuse functions, and with no counterpoise correction. Open shells are unrestricted, and so is a singlet where that lowers it. Each species has the spin that is lowest in ωB97M-V, which is the main method. ωB97M(2) is a double hybrid. Its second-order term can fail badly for a partly filled d shell, above all in the first row.", "CCSD(T)": "On restricted Hartree–Fock orbitals, in x2c-TZVPPall, plus MP2's change on going to x2c-QZVPPall with added diffuse functions. Hf to Hg instead have cc-pwCVTZ-PP and cc-pwCVQZ-PP, with core potentials. The valence is correlated, with any shells just under it, and the rest is frozen. It isn't extrapolated to a complete basis.", "thermal_terms": "An ideal gas at 1 bar, of rigid rotors with PBE0-D3(BJ)'s unscaled harmonic vibrations. The entropy of modes under about 100 cm⁻¹ is damped by Grimme's formula. Only one conformer counts, so entropies and free energies of floppy molecules are rough. All the methods share these terms, and the spin–orbit shift.", "charges_and_bond_orders": "Intrinsic charges and spin populations come from the DFT code's own form of intrinsic atomic orbitals, and bond orders are Wiberg–Mayer indices in similar orbitals.", "spin_orbit_coupling": "Its shift is that of self-consistent two-component PBE0, in a triple-zeta basis with spin–orbit core potentials on heavy atoms. A light degenerate radical has its first-order lowering instead, and a free F, Cl or Br atom has its hydride's shift plus that lowering (an atom's from the DFT code's built-in PBE atom)."}, "check_against_measurements": "This reaction counts as unchecked, as the check had too few cases like it. On 30 measured exchange enthalpies (nearly all the mean, per ligand, of replacing all of a centre's halides, methyls or hydrides with HF or water), ωB97M-V is off by a mean of 5 kJ/mol (11%), and passes the marks that were set beforehand.", "check_of_the_search": "Of 139 random reactions that were searched again, with 2.5 times the effort and other random starts, 0 of 263 species and 2 of 32 saddles came out over 4 kJ/mol lower. The largest fall in a barrier was 41 kJ/mol (13%). The reaction enthalpies moved by a mean of 0.1 kJ/mol (0.04%). That leaves out 1 whose repeat hadn't ended.", "products_less_reactants": {"enthalpy_at_298_K_kJ_per_mol": {"ωB97M-V": 56.3, "PBE0-D3(BJ)": 54.9, "r²SCAN-D4": 55.3, "ωB97M(2)": 54.3, "CCSD(T)": 52.5}, "agreement": "The 5 values agree on its sign. They span 4 kJ/mol, or 7% of ωB97M-V's.", "its_parts_kJ_per_mol": {"ωB97M-V electronic energy": 65.5, "spin–orbit shift": -0.4, "PBE0-D3(BJ) zero-point energy": -7.8, "heating to 298 K": -1.0}, "PBE0-D3(BJ)_entropy_at_298_K_J_per_mol_K": -9, "ωB97M-V_Gibbs_energy_at_1_bar_kJ_per_mol": {"298 K": 59, "500 K": 60, "700 K": 60}, "D3(BJ)_dispersion's_part_of_PBE0's_value_kJ_per_mol": 0.6}, "barrier": {"path": "One step, in the reactant's spin, in which one molecule of the co-reactant binds to the centre, and passes a hydrogen to the leaving ligand's donor atom. No other mechanism was searched, and one may be faster. Any complex of the two reactants isn't calculated here. Where a Lewis acid meets a base such as NH3 or H2O, the barrier from their complex can be higher by 100 kJ/mol or more.", "search": "It's the lowest found in 16 tries with the learned potential OrbMol-v2, refined in PBE0-D3(BJ). It was followed downhill to both sides in PBE0-D3(BJ) too. ", "check_against_measurements": "This kind of step is unchecked, as the check had no such case. A check on 9 measured activation energies (of β-hydride elimination from alkyls of B, Al and Ga, and of the decay of SiH4, Si2H6 and GeH4) missed its marks, as only 5 gave a saddle in PBE0. With ωB97M-V added for such saddles, 9 of the same cases give one, and ωB97M-V is off by a mean of 10 kJ/mol (6.3%), and most on Si2H6, whose saddle lies under its products. Its changes between like molecules are 83% off, and too few are clear for a verdict.", "notes": ["In enthalpy the saddle lies below the separate products, so parting those takes more than this barrier."], "from_the_separate_reactants_to_the_saddle_without_tunnelling": {"enthalpy_at_298_K_kJ_per_mol": {"ωB97M-V": 52.3, "PBE0-D3(BJ)": 46.4, "r²SCAN-D4": 45.5, "ωB97M(2)": 52.5, "CCSD(T)": 52.1}, "agreement": "The 5 values agree on its sign. They span 7 kJ/mol, or 13% of ωB97M-V's.", "its_parts_kJ_per_mol": {"ωB97M-V electronic energy": 61.0, "spin–orbit shift": -0.3, "PBE0-D3(BJ) zero-point energy": -3.7, "heating to 298 K": -4.6}, "PBE0-D3(BJ)_entropy_at_298_K_J_per_mol_K": -148, "ωB97M-V_Gibbs_energy_at_1_bar_kJ_per_mol": {"298 K": 96, "500 K": 127, "700 K": 157}, "D3(BJ)_dispersion's_part_of_PBE0's_value_kJ_per_mol": -8.8}, "saddle_in_PBE0-D3(BJ)": {"imaginary_wavenumber_cm⁻¹": 100, "breaking": [{"bond": "N–H", "length_Å": 1.774, "order": 0.18}, {"bond": "Ir–Cl", "length_Å": 3.334, "order": 0.06}], "forming": [{"bond": "Cl–H", "length_Å": 1.338, "order": 0.75}, {"bond": "Ir–N", "length_Å": 1.953, "order": 0.6}], "moving_hydrogen's_intrinsic_charge_e": 0.22, "centre's_intrinsic_charge_e": 0.0, "atoms_Å": "Ir 0.000 0.000 0.000; Cl 0.821 -0.788 3.134; F -0.011 -0.378 -3.140; P -0.546 0.461 -1.950; F -0.125 1.867 -2.458; F -2.040 0.509 -2.365; F -2.493 -1.992 -0.533; P -0.964 -1.907 -0.259; F -0.492 -2.894 -1.367; F -0.898 -2.880 0.949; N 0.994 1.379 0.962; H 1.018 0.281 2.354; H 1.958 1.585 0.734; H 0.542 2.229 1.275"}}, "rates": {"method": "Transition-state theory for this one path, with no tunnelling or recrossing, for a free precursor molecule in 100 Pa of the co-reactant. It's capped where the step or its reverse would outrun the collisions of hard spheres 5 Å across. Where the two bind by over about 90 kJ/mol, most of the precursor can be held as their complex, and reacts more slowly than this. It's the forward rate alone, in the high-pressure limit, so a small molecule at a reactor's pressure can be far slower, and a surface far faster. The rates aren't checked against measurements, and an error of 10 kJ/mol changes one 8-fold at 300 °C. The methods share their entropies, whose error can be tenfold too, and isn't in the spread.", "200 °C": {"log10_of_the_rate_per_s": {"ωB97M-V": -3.6, "PBE0-D3(BJ)": -2.9, "r²SCAN-D4": -2.8, "ωB97M(2)": -3.6, "CCSD(T)": -3.6}, "spread_across_methods_in_powers_of_ten": 0.8, "in_ωB97M-V": {"set_by": "the saddle", "ΔH_kJ_per_mol": 53, "log10_of_the_prefactor_of_exp(−ΔH/RT)_per_s": 2.3}}, "300 °C": {"log10_of_the_rate_per_s": {"ωB97M-V": -2.5, "PBE0-D3(BJ)": -2.0, "r²SCAN-D4": -1.9, "ωB97M(2)": -2.5, "CCSD(T)": -2.5}, "spread_across_methods_in_powers_of_ten": 0.6, "in_ωB97M-V": {"set_by": "the saddle", "ΔH_kJ_per_mol": 54, "log10_of_the_prefactor_of_exp(−ΔH/RT)_per_s": 2.4}}, "400 °C": {"log10_of_the_rate_per_s": {"ωB97M-V": -1.7, "PBE0-D3(BJ)": -1.3, "r²SCAN-D4": -1.2, "ωB97M(2)": -1.7, "CCSD(T)": -1.7}, "spread_across_methods_in_powers_of_ten": 0.5, "in_ωB97M-V": {"set_by": "the saddle", "ΔH_kJ_per_mol": 55, "log10_of_the_prefactor_of_exp(−ΔH/RT)_per_s": 2.5}}}, "species": [{"species": "IrCl(PF3)2", "name": "chlorobis(trifluorophosphine)iridium", "formula": "ClF6IrP2", "spin": "singlet", "spins_tried": ["singlet", "triplet"], "starts_relaxed": {"by the learned potential": 22, "by DFT, until clearly higher": 6}, "in_PBE0-D3(BJ)": {"bonds_to_the_centre": [{"ligand": "Cl", "count": 1, "distances_Å": {"Ir–Cl": 2.208}, "bond_order": 0.59, "relaxed_force_constant_N_per_m": 278, "ligand's_intrinsic_charge_e": -0.47}, {"ligand": "PF3", "count": 2, "distances_Å": {"Ir–P": 2.099}, "bond_order": 1.07, "relaxed_force_constant_N_per_m": 329, "ligand's_intrinsic_charge_e": 0.26}], "angles_degrees": {"Cl–Ir–P": [137], "P–Ir–P": [86]}, "centre's_charge_e": {"intrinsic": -0.05, "Bader": 0.03}, "dipole_moment_D": 1.63, "highest_filled_level_eV": -7.64, "orbital_gap_eV": 4.42, "zero_point_energy_kJ_per_mol": 62.5, "entropy_at_298_K_J_per_mol_K": 461, "strongest_harmonic_infrared_bands_[cm⁻¹,km/mol]": [[552, 151], [892, 364], [917, 279], [926, 260], [967, 515]], "atoms_Å": "Ir 0.000 0.000 0.000; Cl 1.589 0.284 1.507; F -0.534 -0.044 -3.151; P -0.502 0.821 -1.865; F 0.483 1.919 -2.338; F -1.835 1.584 -2.083; F -3.122 -0.607 -0.315; P -1.698 -1.214 -0.222; F -1.820 -2.233 -1.384; F -1.924 -2.178 0.970"}}, {"species": "NH3", "name": "ammonia", "formula": "H3N", "smiles": "N", "spin": "singlet"}, {"species": "Ir(NH2)(PF3)2", "name": "amidobis(trifluorophosphine)iridium", "formula": "H2F6IrNP2", "spin": "singlet", "spins_tried": ["singlet", "triplet"], "starts_relaxed": {"by the learned potential": 30, "by DFT, until clearly higher": 7}, "in_PBE0-D3(BJ)": {"bonds_to_the_centre": [{"ligand": "NH2", "count": 1, "distances_Å": {"Ir–N": 1.891}, "bond_order": 0.79, "relaxed_force_constant_N_per_m": 430, "ligand's_intrinsic_charge_e": -0.33}, {"ligand": "PF3", "count": 2, "distances_Å": {"Ir–P": 2.117}, "bond_order": 1.01, "relaxed_force_constant_N_per_m": 337, "ligand's_intrinsic_charge_e": 0.17}], "angles_degrees": {"N–Ir–P": [137], "P–Ir–P": [87]}, "centre's_charge_e": {"intrinsic": 0.0, "Bader": 0.12}, "dipole_moment_D": 2.38, "highest_filled_level_eV": -7.02, "orbital_gap_eV": 4.94, "zero_point_energy_kJ_per_mol": 127.3, "entropy_at_298_K_J_per_mol_K": 458, "strongest_harmonic_infrared_bands_[cm⁻¹,km/mol]": [[547, 134], [878, 237], [894, 463], [911, 331], [953, 469]], "atoms_Å": "Ir 0.000 0.000 0.000; N 1.157 -0.009 -1.496; H 1.822 0.720 -1.715; H 1.197 -0.744 -2.189; F -0.035 0.309 3.205; P 0.066 -0.677 2.005; F 1.397 -1.374 2.415; F -0.915 -1.763 2.534; F -3.096 -0.285 0.837; P -1.953 0.692 0.434; F -2.679 1.388 -0.756; F -2.213 1.786 1.510"}}, {"species": "HCl", "name": "hydrogen chloride", "formula": "HCl", "smiles": "Cl", "spin": "singlet"}], "run_times": ["search over shapes, conformers and spins, with the learned potential OrbMol-v2, 4 runs (2 to 12 atoms): 9 to 59 s each on 4 vCPUs (AMD EPYC).", "PBE0-D3(BJ) relaxations and vibrations, in the DFT code, 2 runs (10 to 12 atoms): 1,160 to 1,902 s each on 8 vCPUs (AMD EPYC).", "single points in four functionals, with PBE0's charges and bond orders, in the DFT code, 3 runs (10 to 14 atoms): 187 to 288 s each on 8 vCPUs (AMD EPYC).", "PBE0-D3(BJ) relaxations and vibrations, in the DFT code, 2 runs (2 to 4 atoms): 4 to 7 s each on 4 vCPUs (AMD EPYC).", "single points in four functionals, with PBE0's charges and bond orders, in the DFT code, 2 runs (2 to 4 atoms): 8 to 15 s each on 4 vCPUs (AMD EPYC).", "PBE0 single points without and with spin–orbit coupling, in the DFT code, 3 runs (10 to 14 atoms): 16 to 30 s each on 8 vCPUs (AMD EPYC).", "CCSD(T) in a triple-zeta basis, and MP2 in a quadruple-zeta one, in the DFT code, 2 runs (10 to 12 atoms): 518 to 705 s each on 16 vCPUs (AMD EPYC).", "PBE0 single points without and with spin–orbit coupling, in the DFT code, 2 runs (2 to 4 atoms): 3 s each on 4 vCPUs (AMD EPYC).", "CCSD(T) in a triple-zeta basis, and MP2 in a quadruple-zeta one, in the DFT code, 2 runs (2 to 4 atoms): 3 s each on 4 vCPUs (AMD EPYC).", "search for the saddle point, with the learned potential OrbMol-v2 (14 atoms): 175 s on 4 vCPUs (AMD EPYC).", "PBE0-D3(BJ) saddle search and vibrations, in the DFT code (14 atoms): 1,084 s on 8 vCPUs (AMD EPYC).", "CCSD(T) in a triple-zeta basis, and MP2 in a quadruple-zeta one, in the DFT code (14 atoms): 33 s on one H200."]}